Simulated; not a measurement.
{"formula": "NdBi2O4Br", "space_group": "P4/mmm", "property": "point defect", "of": {"defect": "O vacancy"}, "method": {"name": "HSE06 supercell at one k-point, with the atoms held where r²SCAN left them after a search in PBEsol, and corrected for its size", "program": "VASP 6.6.1, with our DFT code for the band gap and the permittivities, and pydefect 0.10.1 for the correction", "known_error": "Seven anion vacancies' levels were 0.5 eV from measured ones on average."}, "notes": ["Charges from +2 to 0 were calculated, in a supercell of 64 atoms whose images lie 11.2 Å apart. There, at one mean-value k-point, away from Γ, VASP relaxed six defect structures with PBEsol, and then, with r²SCAN, the best at each charge that the defect held. A relaxation stops, often at its first step in the second functional, once it is predicted to gain under 4 meV more in the first or 8 meV in the second, and that gain is counted. One that runs out of steps may have up to 50 meV left. The size correction (after Kumagai and Oba) uses a static permittivity of 15 to 35 by axis.", "A shallow level's depth isn't the hybrid's own, since the model takes its mass and permittivity from the study in r²SCAN.", "The remaining notes are on the crystal's structure and ground state.", "Nd is calculated as trivalent, with its 4f electrons held in the core, so their moment and levels are left out. Its PAW file is pslibrary's, regenerated with an added f projector that was set by agreement with VASP.", "The gap in r²SCAN is typically 20 to 30% too narrow, by our tests.", "With spin–orbit coupling a gap in r²SCAN is usually too narrow, so it needn't be nearer the real one than the gap without.", "The ground state's values with spin–orbit coupling are our DFT code's without it, plus the changes that VASP finds in r²SCAN, since our DFT code can't add it with our PAW files that hold 4f electrons in the core."], "caution": "Some of these results are doubtful; see the notes after them.", "structure": {"cell": {"a": 3.945, "c": 9.344}, "sites": [["Nd", "1a", 0, 0, 0], ["Bi", "2h", 0.5, 0.5, 0.272], ["O", "4i", 0, 0.5, 0.1571], ["Br", "1b", 0, 0, 0.5]], "relaxed_in": "r²SCAN", "starting_structure": "a measured one from the Crystallography Open Database"}, "values": {"host_band_gap_eV": 2.14, "stable_charges": [2, 1, 0], "further_charges_may_be_stable": true, "transition_levels": [{"charges": "+2/+1", "above_valence_band_eV": 2.12, "below_conduction_band_eV": 0.02, "kind": "shallow donor"}, {"charges": "+1/0", "above_valence_band_eV": 2.14, "below_conduction_band_eV": 0.0, "kind": "shallow donor"}]}, "ground_state": {"method": "r²SCAN", "program": "our DFT code", "energy_above_hull_meV_per_atom": 0, "magnetic_order_without_4f_moments": "none"}, "notes_on_the_results": {"notes": ["VASP then ran HSE06 on three of the defect's structures and on the perfect cell, with the atoms held. Those are the states that were stable in r²SCAN or might become so, and the hybrid hasn't tested any other charge. The valence-band top is the perfect cell's highest level, moved by r²SCAN's step from its k-point to the true top, and the gap of 2.1 eV is HSE06's by our DFT code. These values leave out spin–orbit coupling, which narrows the ground state's gap by 0.17 eV. The 4f electrons of Nd are held in the core, so any band edge, level or trapping that they would bring is left out.", "As the Fermi level rises through the gap, the defect's charge goes from +2 to +1, then 0. (+2/+1) is shallow: no deeper state of its electron was found, and a hydrogen-like model with a calculated band mass of 0.28 free-electron masses binds it by roughly 0.021 eV. (+1/0) is shallow: no deeper state of its electron was found, and a hydrogen-like model with a calculated band mass of 0.28 free-electron masses binds it by under 0.01 eV. No negative state was found to be stable in the gap.", "Counting from the valence-band top, the study from r²SCAN's energies, in the same gap, has (+2/+1) shallow, about 0.021 eV from the conduction-band bottom by a hydrogen-like model; (+1/0) shallow, under 0.01 eV from the conduction-band bottom by a hydrogen-like model.", "At a charge of +2, its 2 nearest Bi (at first 2.25 Å away) move about 0.35 Å outwards, and its 2 nearest Nd (at first 2.46 Å away) move about 0.15 Å outwards.", "No run was made at a negative charge, since the search stops where PBEsol shows no level of the defect's own for more electrons, so such a state isn't ruled out.", "The remaining notes are on the crystal's structure and ground state.", "The ground state's band edges weren't searched for again with spin–orbit coupling, so its gap with that may be too wide."]}, "run_times": {"this_property": ["Our DFT code, r²SCAN single point, 2 runs (8 atoms): 5 s (64 k-points) and 6 s (256 k-points) on 4 vCPUs (Intel Xeon).", "Our DFT code, HSE06 single point with band energies (8 atoms, 64 k-points, bands at 1 k-point): 20 s on 16 vCPUs (Intel Xeon).", "Our DFT code, r²SCAN single point with band energies (8 atoms, 128 k-points, bands at 4 k-points): 5 s on 4 vCPUs (AMD EPYC).", "Our DFT code, r²SCAN DFPT Γ-point phonons, permittivity and Born charges with their ground state (8 atoms, 100 k-points, 400-point k-mesh for the field's response in a reduced basis, 1,176-point k-mesh for the sum of the electric susceptibility): 61 s on 16 vCPUs (AMD EPYC).", "pydefect, finite-size charge corrections, 8 runs: 2 to 3 s each on 4 vCPUs (Intel Xeon), summing to 20 s.", "Its runs, timed or not, include those on the perfect crystal, and the semilocal search for the defect's structures."]}}